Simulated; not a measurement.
{"formula": "Cu2HgGeS4", "space_group": "I-42m", "property": "point defect", "of": {"defect": "Li on Hg's site"}, "method": {"name": "HSE06 supercell at one k-point, with the atoms held where r²SCAN left them after a search in PBEsol, and corrected for its size", "program": "VASP 6.6.1, with our DFT code for the band gap and the permittivities, and pydefect 0.10.1 for the correction", "known_error": "Only two deep acceptors' levels were checked, which were 0.06 and 0.13 eV deeper than measured."}, "notes": ["A shallow level's depth isn't the hybrid's own, since the model takes its mass and permittivity from the study in r²SCAN.", "The remaining notes are on the crystal's structure and ground state.", "The ground state's two gaps alone don't show whether spin–orbit coupling has inverted the bands.", "r²SCAN puts Cu's and Ag's filled d levels too high, so such a compound's gap is typically 0.6 to 1.1 eV too narrow, and can close."], "caution": "Some of these results are doubtful; see the notes after them.", "structure": {"cell": {"a": 5.507, "c": 10.492}, "sites": [["Cu", "4d", 0, 0.5, 0.25], ["Hg", "2a", 0, 0, 0], ["Ge", "2b", 0, 0, 0.5], ["S", "8i", 0.2251, 0.2251, 0.365]], "relaxed_in": "r²SCAN", "starting_structure": "a measured one from the Crystallography Open Database"}, "values": {"host_band_gap_eV": 1.08, "stable_charges": [0, -1], "transition_levels": [{"charges": "0/-1", "above_valence_band_eV": 0.04, "below_conduction_band_eV": 1.05, "kind": "shallow acceptor"}]}, "ground_state": {"method": "r²SCAN", "program": "our DFT code", "energy_above_hull_meV_per_atom": 0, "magnetic_order": "none"}, "notes_on_the_results": {"notes": ["Charges from +1 to −1 were calculated, in a supercell of 48 atoms whose images lie 10.2 Å apart. There, at one mean-value k-point, away from Γ, VASP relaxed six defect structures with PBEsol, and then, with r²SCAN, the best at each charge that the defect held. A relaxation stops, often at its first step in the second functional, once it is predicted to gain under 4 meV more in the first or 8 meV in the second, and that gain is counted. One that runs out of steps may have up to 50 meV left. The size correction (after Kumagai and Oba) uses a static permittivity of 12.3 to 15.0 by axis, from our DFT code's perturbation theory with r²SCAN. That functional gives this crystal a direct gap of only 0.31 eV, so the permittivity is a rough one, from a coarse k-mesh that avoids the points of high symmetry.", "VASP then ran HSE06 on two of the defect's structures and on the perfect cell, with the atoms held. Those are the states that were stable in r²SCAN or might become so, and the hybrid hasn't tested any other charge. The valence-band top is the perfect cell's highest level, moved by r²SCAN's step from its k-point to the true top, and the gap of 1.1 eV is HSE06's by our DFT code. These values leave out spin–orbit coupling, which narrows the ground state's gap by 0.03 eV.", "As the Fermi level rises through the gap, the defect's charge goes from 0 to −1. (0/−1) is shallow: no deeper state of its hole was found, and a hydrogen-like model with a calculated band mass of 0.52 free-electron masses binds it by roughly 0.036 eV. No positive state was found to be stable in the gap.", "Counting from the valence-band top, the study from r²SCAN's energies, in the same gap, has (0/−1) shallow, about 0.036 eV from the valence-band top by a hydrogen-like model.", "At a charge of −1, it has 4 S at 2.47 Å, where Hg had 4 S at 2.57 Å.", "In HSE06 some of the charge is in a band at a charge of 0, so that state is left out.", "These further numbers aren't settled. A state at a charge of 0 isn't counted, since some of the charge is in a band. If it is counted, then by HSE06's own states, at 0 and −1, (0/−1) lies 0.16 eV above the valence-band top. The energy of so spread a hole depends on the cell. At its one k-point, the perfect crystal's highest filled level lies 0.13 eV below the valence-band top, and the hole gains up to 0.14 eV by exchange with itself.", "Places off the site weren't searched at a charge of −1, and so small an ion may lie lower at one. Only the nearest neighbours are listed, so longer bonds may be left out."]}, "run_times": {"this_property": ["Our DFT code, HSE06 single point with band energies (8 atoms, 5×5×5 k-mesh, bands at 2 k-points): 45 s on 16 vCPUs (AMD EPYC).", "Our DFT code, r²SCAN single point with band energies (8 atoms, 147 k-points, bands at 4 k-points): 6 s on 4 vCPUs (AMD EPYC).", "Our DFT code, r²SCAN DFPT permittivity and Born charges with their ground state (8 atoms, 75 k-points): 5.3 min on 4 vCPUs (AMD EPYC).", "Our DFT code, r²SCAN DFPT Γ-point phonons with their ground state (8 atoms, 75 k-points): 6.4 min on 16 vCPUs (AMD EPYC).", "pydefect, finite-size charge corrections, 6 runs: 2 s each on 4 vCPUs (Intel Xeon), summing to 12 s.", "Its runs, timed or not, include those on the perfect crystal, and the semilocal search for the defect's structures."]}}